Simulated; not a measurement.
{"title": "Selective deposition: binding and first reactions of Ru(dmpd)₂ [bis(2,4-dimethylpentadienyl)ruthenium] on amorphous Al₂O₃ with 7.2 OH per nm²", "notation": "A star marks what is bound to the surface. dmpd is 2,4-dimethylpentadienyl.", "series": [{"series": "Selective deposition: Ru(dmpd)₂ [bis(2,4-dimethylpentadienyl)ruthenium] on each surface", "what_changes": "the surface"}, {"series": "Selective deposition: each precursor on amorphous Al₂O₃ with 7.2 OH per nm²", "what_changes": "the precursor"}], "method": {"slab": "The slab was cut from a glass that the learned potential PET-MAD-S 1.6 quenched from the melt, and that r²SCAN+rVV10 relaxed to zero stress. Its lower part is held, and carries three split water molecules. That potential placed the water, and annealed the slab, and r²SCAN+rVV10 then chose among several forms. The cell holds 2 copies of that patch, and the counts and areas in its description are for one. For this record DFT relaxed all but the 104 held atoms of the slab's 222 (Al₇₂H₂₈O₁₂₂), in a periodic cell of 14.95 by 14.84 Å at 92° (2.22 nm²) that is 35 Å high.", "dft": "Plane-wave PAW DFT, with a cutoff of 540 eV (around which the plane waves fade out), the Γ point alone, Gaussian smearing of 0.01 eV and a dipole correction. Each gas is one molecule in a box, at the same cutoff. Structures were converged on r²SCAN+rVV10's own forces, to 0.03 eV/Å unless a doubt says otherwise, by our optimiser, in which a learned potential only chooses the next point. Each energy is then a single point with a search for lower electronic states, magnetic ones included. The values in HSE06-D3(BJ), optB88-vdW, rev-vdW-DF2 and ωB97M-V are such single points on r²SCAN+rVV10's structures, and not those methods' own minima or saddles.", "search_for_poses": "Poses of the whole molecule were proposed by the learned potential PET-MAD-S 1.6.0 and another learned potential, from 240 starts and by brief heating. DFT relaxed 7 of the lowest. The bound state is the lowest that stayed whole, of those and of the reactions' own starts, and a lower one may exist.", "search_for_reactions": "The sorts of reaction were chosen by rule, from the molecule's groups and the face's sites. Each was searched with the potential PET-MAD (PET-MAD-S 1.6, learned from r²SCAN without spin), with D3(BJ) added, from many docked starts at a few sites of each kind and from the lowest poses, by climbing from half-made bonds and by driving them. A second search with a learned potential proposed further paths. DFT followed the likeliest paths of the likeliest sorts, going by their tops and by how firmly their products are held. A product is its own path's, and a lower one may lie at another site. A saddle has a negative curvature in DFT, and was followed down on both sides. No barrier was searched for between the gas, the bound state and a path's own start. A lower path, or another reaction altogether, may exist.", "warnings": "The optimiser's points go through the program's interface for dynamics, which can warn of a trajectory's energy whenever the search jumps to an unrelated structure. A real change of electronic state at a given structure shows against its single point, and is then listed as a doubt.", "states": "All of these are r²SCAN+rVV10's, unless a key names another method. An atom's number is its place in the cell, and a bonded neighbour is any atom within about 1.3 times the sum of the covalent radii, which at a saddle can be a mere contact. Energies count from the surface before the step, with any arriving gas far away. An imaginary wavenumber is from DFT's curvature along a direction that the optimiser's model gave, so its size is a lower limit. A slab's gap and edges are those of the whole thin slab at its k-points, surface states and underside included, so they aren't the material's own. Where a molecule has no bound empty level, its LUMO is a state of its box. The dipole is the whole cell's, and is positive where its positive end is on top. Lists of vibrations hold the other atoms still, and so can give a smaller imaginary one. Positions are those of the molecule and the atoms that hold it, with the vacuum along +z."}, "known_errors": ["This method's transition states missed our check against measurements: r²SCAN+rVV10 put 18 of 19, mostly of small molecules on silicon and metals, lower against the gas than experiments do, and was off by 0.38 eV on average (76% of their mean size, or 3.7 decades in a rate at 250 °C), and rev-vdW-DF2 by 0.30 eV (59%). A second check judged r²SCAN+rVV10's mean errors by pass marks that we fixed beforehand. Its measurements are mostly of small molecules, and its desorptions mostly of weakly bound ones, near 200 K. The 55 free-energy barriers to desorption from metals were 22% off, mostly too high, which passes, but is no better than guessing one value for all (rev-vdW-DF2 was 30% off, mostly too low, and misses). Without Au and Ag r²SCAN+rVV10's error is 32%, which would miss. The 31 on bare oxides and graphite were 18% off, which passes (rev-vdW-DF2 was 29% off, and misses). The 20 prefactors of desorption were 1.5 decades off, mostly too high, which only just passes, but is no better than guessing one value for all. The 16 free-energy barriers to a first reaction on metals were 26% off, mostly too low, which misses (rev-vdW-DF2 was 26% off, mostly too low, and misses). The 14 free-energy barriers to a layer's decomposition on metals were 51% off, mostly too high, which misses, and is no better than guessing one value for all (rev-vdW-DF2 was 50% off, and misses). The worst was four times too high, in a perfect layer that left its fragments no free site, and 3 more layers gave no value. The 10 chances that a precursor reacts at a collision were 4.2 decades off, too high in 8, which misses, and is no better than guessing one value for all (rev-vdW-DF2 was 4.0 decades off, too high in 8, and misses). About half of those references are our estimates from the dose that saturates a face, whereas the calculation is for its best site. The 12 chances that H₂ or CH₄ reacts at a collision with a metal were 1.6 decades off, too high in 12, which passes (rev-vdW-DF2 was 1.0 decades off, too high in 10, and passes). The 43 full layers' densities were 27% off, which misses. On metals the outcome was right for 42 of 43 molecules that react on heating, and 18 of 27 that leave whole, which misses. Another 5 of its slowest cases hadn't ended. No rate was checked for a precursor of Mo, Ru or Hf, on a native oxide, or for any precursor on a layer.", "In r²SCAN+rVV10, 39 bound states moved by 0.02 eV on average (1% of the binding), and by 0.2 eV at most. The tops of 34 fastest reactions moved by 0.11 eV (11% of the barrier): four were lower by 0.1 to 0.5 eV, and three were higher, the worst by 0.8 and 1.2 eV. Once a slower reaction's top fell by 0.5 eV, which made it the fastest. Both searches share their potentials and their rules for sites, so they can miss the same path.", "Outside the rates, energies are electronic ones, extrapolated to no smearing, with no zero-point, thermal or entropy terms and no spin–orbit coupling. They hold for this slab and coverage, and the slab's size wasn't varied for this case.", "The face is one ideal slab, without steps, defects or impurities other than any that its description names, and it carries one such molecule in each cell.", "These are calculated steps on ideal slabs, and no forecast of whether or where a film grows, even where the methods agree. A rule that we built on such steps called 22 of 50 published cases of selective deposition rightly (44%), where always saying “no selectivity” gets 25.", "The Al₂O₃ slab isn't in its lowest form. The values here count from the slab as it was prepared, unless they say otherwise."], "doubts": ["This is one patch of 1.1 nm² of one glass, whose sites differ from each other and from other patches'."], "binding": {"value": {"quantity": "adsorption energy, which is negative where it binds. With its sign turned it's the barrier to desorption, if none lies in the way of adsorption", "eV": {"r²SCAN+rVV10": -1.16, "HSE06-D3(BJ)": -1.29, "optB88-vdW": -1.32, "rev-vdW-DF2": -1.01, "ωB97M-V": -1.24}, "agreement": "The slab's 5 methods with dispersion agree on the sign, and span 0.31 eV, or 27% of r²SCAN+rVV10's value."}, "relaxed_poses_above_the_lowest_in_r²SCAN+rVV10_eV": "0.00, 0.05, 0.05, 0.08, 0.09, 0.59, 1.34. These are the relaxations' own energies, before any search for a lower magnetic state.", "held_by": "no bond or hydrogen bond, going by distances", "shortest_distances_Å": {"its Ru to the face's H": 2.7}, "states": {"the surface alone": {"bonded_neighbours_Å": {"H201": "O199 0.96"}, "bader_charges_e": {"H201": 0.61}, "gap_eV": {"r²SCAN+rVV10": 4.59, "HSE06-D3(BJ)": 5.68}, "band_edges_from_the_vacuum_eV": {"r²SCAN+rVV10": {"highest_filled": -6.72, "lowest_empty": -2.13}, "HSE06-D3(BJ)": {"highest_filled": -7.6, "lowest_empty": -1.92}}, "dipole_e_Å": -0.48}, "the free molecule": {"bonded_neighbours_Å": {"Ru223": "10 C at 2.17 to 2.22", "C248": "H258 1.08, H259 1.09, C246 1.42, Ru223 2.19"}, "bader_charges_e": {"Ru223": 0.81, "C248": -0.13}, "homo_lumo_gap_eV": {"r²SCAN+rVV10": 3.61, "HSE06-D3(BJ)": 4.72}}, "the bound molecule": {"bonded_neighbours_Å": {"H201": "O199 0.98", "Ru223": "10 C at 2.17 to 2.23", "C248": "H258 1.08, H259 1.09, C246 1.44, Ru223 2.17"}, "bader_charges_e": {"H201": 0.63, "Ru223": 0.79, "C248": -0.18, "sum over the atoms from the gas": 0.04}, "gap_eV": {"r²SCAN+rVV10": 2.97, "HSE06-D3(BJ)": 3.92}, "dipole_e_Å": -0.08}}, "vibrations": {"method": "r²SCAN+rVV10, harmonic, with imaginary wavenumbers written as negative", "moving_atoms": "C14H22Ru", "zero_point_energy_less_the_reactants_eV": 0.04, "wavenumbers_per_cm": [3219, 3196, 3184, 3179, 3122, 3120, 3119, 3115, 3114, 3112, 3107, 3104, 3097, 3089, 3080, 3077, 3076, 3075, 3015, 3011, 3010, 3008, 1527, 1521, 1519, 1516, 1496, 1490, 1487, 1487, 1481, 1477, 1476, 1467, 1462, 1459, 1411, 1404, 1393, 1392, 1389, 1384, 1380, 1373, 1299, 1298, 1203, 1202, 1085, 1082, 1049, 1045, 1043, 1042, 1040, 1031, 1007, 1003, 998, 987, 979, 949, 933, 932, 923, 919, 888, 873, 872, 868, 842, 835, 792, 766, 619, 612, 572, 567, 543, 529, 465, 453, 442, 440, 420, 417, 413, 389, 361, 329, 326, 294, 253, 250, 244, 236, 225, 204, 202, 185, 181, 167, 142, 115, 74, 66, 47, 44, 32, 24, 19]}, "positions_Å": "O199 2.59 15.70 16.38; H201 3.22 15.99 17.06; Ru223 4.92 16.72 19.04; C224 4.78 14.66 18.32; C225 5.37 14.64 19.62; C226 4.71 13.85 20.72; C227 6.49 15.44 19.97; C228 7.09 16.45 19.16; C229 8.03 17.42 19.82; C230 6.74 16.61 17.79; H231 3.82 14.15 18.27; H232 5.38 14.55 17.43; H233 3.64 13.78 20.55; H234 5.10 12.82 20.70; H235 4.90 14.26 21.71; H236 6.78 15.42 21.02; H237 7.97 18.40 19.34; H238 9.07 17.07 19.70; H239 7.84 17.53 20.89; H240 6.65 15.77 17.12; H241 7.10 17.51 17.31; C242 2.98 16.76 20.04; C243 3.88 17.64 20.71; C244 4.21 17.42 22.16; C245 4.56 18.69 20.02; C246 4.63 18.86 18.62; C247 5.63 19.82 18.06; C248 3.84 18.06 17.72; H249 2.65 15.89 20.61; H250 2.22 17.14 19.37; H251 4.08 16.38 22.44; H252 3.53 18.01 22.79; H253 5.23 17.73 22.40; H254 5.27 19.26 20.61; H255 6.06 19.45 17.13; H256 6.45 20.05 18.74; H257 5.11 20.76 17.82; H258 2.76 18.02 17.84; H259 4.18 18.08 16.69"}, "reactions": [{"sort": "exchange of its dmpd with the face's O–H", "equation": "O–H* + Ru(dmpd)₂ → O–Ru(dmpd)* + Hdmpd", "reacting_bonds": {"where_the_path's_search_began": "at an OH bonded to two Al, with that group's own hydrogen", "bonds_to_form": ["H201–C230", "Ru223–O199"], "bonds_to_break": ["O199–H201"], "bonds_free_to_break_or_stay": ["Ru223–C224", "Ru223–C225", "Ru223–C227", "Ru223–C228", "Ru223–C230"]}, "outcome": "Two saddles were found on the path.", "doubts": ["Some of these results are doubtful; see the notes after them."], "values": [{"quantity": "barrier, from the bound molecule to the highest saddle", "eV": {"r²SCAN+rVV10": 1.26, "HSE06-D3(BJ)": 1.44, "optB88-vdW": 1.18, "rev-vdW-DF2": 1.24, "ωB97M-V": 1.31}, "agreement": "The slab's 5 methods with dispersion span 0.26 eV, or 21% of r²SCAN+rVV10's value."}, {"quantity": "energy of the highest saddle, from the reactants apart", "eV": {"r²SCAN+rVV10": 0.09, "HSE06-D3(BJ)": 0.15, "optB88-vdW": -0.14, "rev-vdW-DF2": 0.23, "ωB97M-V": 0.08}, "agreement": "The slab's 5 methods with dispersion disagree on the sign, and span 0.37 eV, about a value near zero."}, {"quantity": "reaction energy with all the products on the surface, from the reactants apart", "eV": {"r²SCAN+rVV10": -0.43, "HSE06-D3(BJ)": -0.31, "optB88-vdW": -0.65, "rev-vdW-DF2": -0.26, "ωB97M-V": -0.42}, "agreement": "The slab's 5 methods with dispersion agree on the sign, and span 0.39 eV, or 91% of r²SCAN+rVV10's value."}, {"quantity": "reaction energy with the by-product in the gas, from the reactants apart", "eV": {"r²SCAN+rVV10": 0.39, "HSE06-D3(BJ)": 0.32, "optB88-vdW": 0.29, "rev-vdW-DF2": 0.49, "ωB97M-V": 0.36}, "agreement": "The slab's 5 methods with dispersion agree on the sign, and span 0.20 eV, or 51% of r²SCAN+rVV10's value."}, {"quantity": "desorption energy of the by-product, which includes the surface's relaxation afterwards, with no barrier searched for", "eV": {"r²SCAN+rVV10": 0.82, "HSE06-D3(BJ)": 0.63, "optB88-vdW": 0.94, "rev-vdW-DF2": 0.75, "ωB97M-V": 0.78}, "agreement": "The slab's 5 methods with dispersion agree on the sign, and span 0.31 eV, or 38% of r²SCAN+rVV10's value."}], "notes": ["Where two minima follow each other on the path, the saddle between them wasn't located. They can differ in conformation or in bonding."], "states": [{"state": "the path's start", "is": "a minimum", "energy_eV": -1.06, "lengths_Å": {"H201–C230": 2.54, "Ru223–O199": 3.68, "O199–H201": 0.97, "Ru223–C224": 2.2, "Ru223–C225": 2.17, "Ru223–C227": 2.22, "Ru223–C228": 2.21, "Ru223–C230": 2.17}, "bonded_neighbours_Å": {"O199": "H201 0.97, Al168 1.81, Al149 1.87", "H201": "O199 0.97", "Ru223": "10 C at 2.17 to 2.22", "C224": "H232 1.08, H231 1.09, C225 1.42, Ru223 2.20", "C225": "C224 1.42, C227 1.43, C226 1.50, Ru223 2.17", "C227": "H236 1.09, C228 1.42, C225 1.43, Ru223 2.22", "C228": "C227 1.42, C230 1.43, C229 1.50, Ru223 2.21", "C230": "H240 1.08, H241 1.09, C228 1.43, Ru223 2.17"}, "bader_charges_e": {"O199": -1.53, "H201": 0.63, "Ru223": 0.79, "C224": -0.15, "C225": -0.07, "C227": -0.11, "C228": -0.07, "C230": -0.18, "sum over the atoms from the gas": 0.04}, "gap_eV": {"r²SCAN+rVV10": 2.97, "HSE06-D3(BJ)": 3.93}, "dipole_e_Å": -0.11}, {"state": "saddle 1", "is": "a saddle", "energy_eV": -0.03, "lengths_Å": {"H201–C230": 1.31, "Ru223–O199": 3.31, "O199–H201": 1.53, "Ru223–C224": 2.21, "Ru223–C225": 2.21, "Ru223–C227": 2.23, "Ru223–C228": 2.18, "Ru223–C230": 2.26}, "angles_deg": {"O199–H201–C230": 138, "Ru223–C230–H201": 62, "H201–O199–Ru223": 24, "C224–Ru223–O199": 70, "C225–Ru223–O199": 104, "C227–Ru223–O199": 112, "C228–Ru223–O199": 91, "C230–Ru223–O199": 53}, "imaginary_wavenumber_per_cm": 738, "bonded_neighbours_Å": {"O199": "Al168 1.76, Al149 1.78", "H201": "C230 1.31, Ru223 2.01", "Ru223": "H201 2.01, 10 C at 2.17 to 2.26", "C224": "H232 1.08, H231 1.08, C225 1.41, Ru223 2.21", "C225": "C224 1.41, C227 1.43, C226 1.50, Ru223 2.21", "C227": "H236 1.09, C228 1.41, C225 1.43, Ru223 2.23", "C228": "C227 1.41, C230 1.47, C229 1.50, Ru223 2.18", "C230": "H241 1.09, H240 1.09, H201 1.31, C228 1.47, Ru223 2.26"}, "bader_charges_e": {"O199": -1.61, "H201": 0.31, "Ru223": 0.82, "C224": -0.13, "C225": -0.07, "C227": -0.09, "C228": -0.08, "C230": -0.2}, "gap_eV": {"r²SCAN+rVV10": 3.87, "HSE06-D3(BJ)": 4.99}, "dipole_e_Å": 0.73}, {"state": "intermediate 1", "is": "a minimum", "energy_eV": -0.21, "lengths_Å": {"H201–C230": 1.18, "Ru223–O199": 3.97, "O199–H201": 2.51, "Ru223–C224": 2.19, "Ru223–C225": 2.24, "Ru223–C227": 2.26, "Ru223–C228": 2.2, "Ru223–C230": 2.33}, "other_bonds_since_the_reactants": "H201–Ru223 formed, and Al149–O158 parted"}, {"state": "intermediate 2", "is": "a minimum", "energy_eV": -0.12, "lengths_Å": {"H201–C230": 1.2, "Ru223–O199": 3.48, "O199–H201": 1.93, "Ru223–C224": 2.19, "Ru223–C225": 2.21, "Ru223–C227": 2.24, "Ru223–C228": 2.19, "Ru223–C230": 2.31}, "other_bonds_since_the_reactants": "H201–Ru223 formed, and Al149–O158 parted"}, {"state": "saddle 2", "is": "a saddle", "energy_eV": 0.09, "lengths_Å": {"H201–C230": 1.11, "Ru223–O199": 3.01, "O199–H201": 2.08, "Ru223–C224": 2.18, "Ru223–C225": 2.23, "Ru223–C227": 2.21, "Ru223–C228": 2.27, "Ru223–C230": 2.78}, "angles_deg": {"O199–H201–C230": 169, "Ru223–C230–H201": 62, "H201–O199–Ru223": 54, "C224–Ru223–O199": 75, "C225–Ru223–O199": 110, "C227–Ru223–O199": 121, "C228–Ru223–O199": 99, "C230–Ru223–O199": 66}, "imaginary_wavenumber_per_cm": 45, "bonded_neighbours_Å": {"O199": "Al168 1.75, Al149 1.77", "H201": "C230 1.11", "Ru223": "9 C at 2.14 to 2.27", "C224": "H232 1.08, H231 1.08, C225 1.41, Ru223 2.18", "C225": "C224 1.41, C227 1.43, C226 1.50, Ru223 2.23", "C227": "H236 1.09, C228 1.40, C225 1.43, Ru223 2.21", "C228": "C227 1.40, C230 1.50, C229 1.50, Ru223 2.27", "C230": "H241 1.09, H240 1.09, H201 1.11, C228 1.50"}, "bader_charges_e": {"O199": -1.65, "H201": 0.09, "Ru223": 0.85, "C224": -0.15, "C225": -0.06, "C227": -0.09, "C228": -0.09, "C230": -0.02}, "gap_eV": {"r²SCAN+rVV10": 2.5, "HSE06-D3(BJ)": 3.56}, "dipole_e_Å": 0.83, "other_bonds_since_the_reactants": "Al149–O158 parted"}, {"state": "the path's end", "is": "a minimum", "energy_eV": -0.43, "lengths_Å": {"H201–C230": 1.09, "Ru223–O199": 2.23, "O199–H201": 2.28, "Ru223–C224": 2.18, "Ru223–C225": 2.2, "Ru223–C227": 2.2, "Ru223–C228": 2.39, "Ru223–C230": 3.22}, "bonded_neighbours_Å": {"O199": "Al168 1.79, Al149 1.82, Ru223 2.23", "H201": "C230 1.09", "Ru223": "9 C at 2.18 to 2.39, O199 2.23", "C224": "H232 1.08, H231 1.08, C225 1.42, Ru223 2.18", "C225": "C224 1.42, C227 1.43, C226 1.50, Ru223 2.20", "C227": "H236 1.09, C228 1.40, C225 1.43, Ru223 2.20", "C228": "C227 1.40, C230 1.50, C229 1.50, Ru223 2.39", "C230": "H201 1.09, H240 1.09, H241 1.09, C228 1.50"}, "bader_charges_e": {"O199": -1.56, "H201": 0.05, "Ru223": 0.93, "C224": -0.13, "C225": -0.07, "C227": -0.1, "C228": -0.06, "C230": 0.04}, "gap_eV": {"r²SCAN+rVV10": 3.43, "HSE06-D3(BJ)": 4.32}, "dipole_e_Å": 0.46, "other_bonds_since_the_reactants": "Al149–O158 parted"}, {"state": "the surface after the step", "is": "a minimum", "lengths_Å": {"Ru223–O199": 2.04}, "bonded_neighbours_Å": {"O199": "Al168 1.79, Al149 1.84, Ru223 2.04", "Ru223": "O199 2.04, O211 2.17, C242 2.08, C246 2.09, C248 2.11, C245 2.12, C243 2.13"}, "bader_charges_e": {"O199": -1.54, "Ru223": 0.91}, "gap_eV": {"r²SCAN+rVV10": 2.54, "HSE06-D3(BJ)": 3.79}, "band_edges_from_the_vacuum_eV": {"r²SCAN+rVV10": {"highest_filled": -4.65, "lowest_empty": -2.11}, "HSE06-D3(BJ)": {"highest_filled": -5.44, "lowest_empty": -1.65}}, "dipole_e_Å": -0.16, "other_bonds_since_the_reactants": "O211–Ru223 formed"}, {"state": "the leaving gas", "is": "a molecule of C₇H₁₂", "lengths_Å": {"H201–C230": 1.09}, "bonded_neighbours_Å": {"H201": "C230 1.09", "C224": "H231 1.08, H232 1.08, C225 1.34", "C225": "C224 1.34, C227 1.46, C226 1.50", "C227": "H236 1.09, C228 1.34, C225 1.46", "C228": "C227 1.34, C230 1.50, C229 1.50", "C230": "H240 1.09, H201 1.09, H241 1.10, C228 1.50"}, "bader_charges_e": {"H201": -0.01, "C224": -0.05, "C225": -0.01, "C227": -0.04, "C228": -0.01, "C230": 0.03}, "homo_lumo_gap_eV": {"r²SCAN+rVV10": 4.32, "HSE06-D3(BJ)": 5.12}}], "vibrations_at_its_top": {"method": "r²SCAN+rVV10, harmonic, with imaginary wavenumbers written as negative", "moving_atoms": "C14H24O2Ru", "zero_point_energy_less_the_reactants_eV": 0.06, "wavenumbers_per_cm": [3881, 3253, 3209, 3202, 3137, 3131, 3124, 3122, 3115, 3112, 3109, 3106, 3102, 3089, 3086, 3082, 3081, 3043, 3040, 3021, 3021, 3017, 2981, 2852, 1565, 1547, 1526, 1525, 1504, 1498, 1493, 1492, 1490, 1484, 1475, 1472, 1470, 1466, 1454, 1434, 1419, 1408, 1407, 1403, 1393, 1391, 1390, 1372, 1297, 1285, 1219, 1183, 1083, 1079, 1077, 1045, 1044, 1042, 1040, 1020, 1010, 1008, 1004, 1004, 991, 983, 963, 950, 932, 922, 882, 877, 876, 862, 830, 760, 756, 731, 622, 612, 608, 589, 578, 575, 559, 530, 479, 460, 452, 448, 434, 410, 385, 360, 350, 332, 324, 319, 311, 283, 275, 263, 260, 252, 241, 225, 217, 207, 190, 182, 169, 165, 149, 144, 135, 98, 85, 71, 51, 38, 34, 21, -55]}, "positions_Å": {"saddle 2": "Al149 2.82 -0.68 16.04; Al168 1.69 1.63 15.73; O199 3.13 1.01 16.51; H201 4.75 2.24 16.93; Ru223 3.88 2.05 19.23; C224 5.09 0.26 18.95; C225 5.72 1.01 19.95; C226 5.98 0.42 21.30; C227 5.99 2.41 19.79; C228 5.75 3.21 18.66; C229 5.97 4.69 18.77; C230 5.71 2.71 17.24; H231 4.73 -0.74 19.20; H232 5.26 0.42 17.89; H233 5.40 -0.49 21.45; H234 7.04 0.15 21.37; H235 5.77 1.12 22.11; H236 6.26 2.94 20.70; H237 5.19 5.25 18.25; H238 6.92 4.95 18.28; H239 6.02 5.02 19.81; H240 6.49 1.98 17.02; H241 5.85 3.56 16.58; C242 1.94 0.95 19.23; C243 2.35 1.17 20.54; C244 2.57 0.01 21.47; C245 2.74 2.47 21.00; C246 2.81 3.69 20.25; C247 3.42 4.87 20.96; C248 2.52 3.76 18.88; H249 1.92 -0.08 18.87; H250 1.28 1.62 18.71; H251 2.87 -0.88 20.91; H252 1.62 -0.23 21.96; H253 3.31 0.21 22.25; H254 3.16 2.51 22.01; H255 3.82 5.59 20.25; H256 4.20 4.59 21.67; H257 2.62 5.37 21.52; H258 1.66 3.30 18.42; H259 2.88 4.64 18.36", "the surface after the step": "Al149 2.70 -0.77 15.76; Al168 1.56 1.65 15.68; O199 3.00 0.91 16.44; O211 2.17 -1.31 17.38; Ru223 2.82 0.47 18.42; C242 1.38 0.36 19.92; C243 2.60 -0.17 20.44; C244 2.70 -1.60 20.89; C245 3.81 0.57 20.30; C246 4.00 1.78 19.54; C247 5.41 2.12 19.11; C248 2.89 2.49 19.02; H249 0.59 -0.37 19.77; H250 1.00 1.33 20.23; H251 1.95 -2.21 20.38; H252 2.49 -1.68 21.96; H253 3.68 -2.03 20.70; H254 4.72 0.02 20.52; H255 5.40 2.57 18.12; H256 6.06 1.25 19.10; H257 5.84 2.86 19.80; H258 2.05 2.78 19.64; H259 3.12 3.23 18.25"}, "notes_on_the_results": {"doubts": ["Another proposed path, which might be lower, came to nothing in DFT. The path has a hump, at which no saddle was found.", "At saddle 2 none of the step's own bonds is clearly forming or breaking: each is either well beyond a bond's length or little changed by the unstable mode, in which H241 moves most. So it's either a very loose saddle or that of another motion on the way, such as a group's turning. Values that rest on it are this path's, and a better path may lie lower."]}}, {"sort": "scission of its Ru–dmpd bond", "equation": "Ru(dmpd)₂ → Ru(dmpd)* + dmpd*", "outcome": "All the structures that it had calculated, on any proposed path, were then linked to their near neighbours. The top that is given is the highest structure on the lowest such chain from the whole molecule to a product of this sort, perhaps at another site. That product lies at about +1.1 eV in r²SCAN+rVV10, but the products that are given are the first search's. Any doubts or notes on a saddle or a path are the first search's. The product has a lower form, which a learned potential found and DFT relaxed, and the way to it wasn't calculated. The reaction energy is that form's.", "doubts": ["Its top is the highest structure on the lowest way through all that DFT's search calculated, and may be no true saddle.", "Some of these results are doubtful; see the notes after them."], "values": [{"quantity": "barrier, from the bound molecule to the approximate top", "eV": {"r²SCAN+rVV10": 2.83, "HSE06-D3(BJ)": 2.83, "optB88-vdW": 2.91, "rev-vdW-DF2": 2.92, "ωB97M-V": 2.83}, "agreement": "The slab's 5 methods with dispersion span 0.09 eV, or 3% of r²SCAN+rVV10's value."}, {"quantity": "energy of the approximate top, from the reactants apart", "eV": {"r²SCAN+rVV10": 1.66, "HSE06-D3(BJ)": 1.54, "optB88-vdW": 1.59, "rev-vdW-DF2": 1.91, "ωB97M-V": 1.59}, "agreement": "The slab's 5 methods with dispersion agree on the sign, and span 0.37 eV, or 22% of r²SCAN+rVV10's value."}, {"quantity": "reaction energy with all the products on the surface, from the reactants apart", "eV": {"r²SCAN+rVV10": 1.07, "HSE06-D3(BJ)": 0.94, "optB88-vdW": 1.01, "rev-vdW-DF2": 1.36, "ωB97M-V": 1.0}, "agreement": "The slab's 5 methods with dispersion agree on the sign, and span 0.42 eV, or 39% of r²SCAN+rVV10's value."}], "states": [{"state": "the approximate top", "lengths_Å": {"Ru223–O199": 2.25, "C248–Al168": 2.33, "Ru223–C242": 4.19, "Ru223–C243": 4.25, "Ru223–C245": 4.2, "Ru223–C246": 3.48, "Ru223–C248": 2.32, "O199–Al168": 2.09}, "bonded_neighbours_Å": {"Al168": "O153 1.79, O206 1.79, O174 1.83, O199 2.09, C248 2.33", "O199": "H201 0.97, Al149 1.91, Al168 2.09, Ru223 2.25", "Ru223": "C230 2.11, C228 2.11, C225 2.12, C227 2.13, C224 2.15, C248 2.32, O199 2.25, O211 2.30", "C242": "H250 1.08, H249 1.08, C243 1.34", "C243": "C242 1.34, C245 1.46, C244 1.50", "C245": "H254 1.09, C246 1.36, C243 1.46", "C246": "C245 1.36, C248 1.44, C247 1.50", "C248": "H259 1.09, H258 1.09, C246 1.44, Ru223 2.32, Al168 2.33"}, "bader_charges_e": {"Al168": 2.56, "O199": -1.44, "Ru223": 0.87, "C242": -0.1, "C243": 0.0, "C245": -0.07, "C246": -0.02, "C248": -0.44}, "gap_eV": {"r²SCAN+rVV10": 2.14, "HSE06-D3(BJ)": 2.98}, "dipole_e_Å": -0.49}, {"state": "the settled product", "bonded_neighbours_Å": {"Al168": "O153 1.79, O206 1.79, O174 1.85, C248 2.04", "O199": "H201 0.96, Al149 1.85, Ru223 2.11", "Ru223": "H258 2.01, C224 2.08, C225 2.10, C228 2.11, C230 2.11, C227 2.15, O199 2.11, O211 2.20", "C242": "H250 1.08, H249 1.08, C243 1.35", "C243": "C242 1.35, C245 1.46, C244 1.51", "C245": "H254 1.09, C246 1.36, C243 1.46", "C246": "C245 1.36, C248 1.47, C247 1.50", "C248": "H259 1.09, H258 1.12, C246 1.47, Al168 2.04"}, "bader_charges_e": {"Al168": 2.53, "O199": -1.34, "Ru223": 0.93, "C242": -0.08, "C243": -0.02, "C245": -0.07, "C246": -0.03, "C248": -0.56}, "gap_eV": {"r²SCAN+rVV10": 2.48, "HSE06-D3(BJ)": 3.51}, "dipole_e_Å": -0.32}], "notes_on_the_results": {"doubts": ["At the path's start Ru223–C242 and Ru223–C243 parted already. No saddle was located for that, and one may lie higher.", "By the path's start, O158–H216 parted too. The energies include that.", "By the saddle, O138–H216 formed too. The energies include that."]}}], "rates": {"about": "Rates are by transition-state theory, from each named method's energies on r²SCAN+rVV10's structures, with a value for each temperature. The spread is the range of the methods' logarithms. rev-vdW-DF2 and optB88-vdW are close kin, so their agreement shows little. Gases are ideal, with their translation, rigid rotation, symmetry number and spin. Calculated vibrations are r²SCAN+rVV10's harmonic ones, of the whole molecule and of the surface's light atoms that it engages. A small imaginary one counts as real, and any under 50 cm⁻¹ is raised to that. Estimated vibrations come from a rule of ours, which turns a gas's rigid motions into soft vibrations and is fitted to calculated ones, so their prefactors are only typical ones. On 919 calculated states, most of them outside that fit, it misses the free energy's thermal part by 12% on average (about 13-fold in a rate at 280 °C), and by far more with bulky ligands, so it's shifted to match a like calculated state where there is one. Every site is taken to cover 0.2 nm², to match the calculated one, to ignore its neighbours and to trap each molecule that strikes it while it's empty. Desorption follows from that by detailed balance. “At once” marks a constant over kT/h, about 10¹³ s⁻¹, where this theory fails and no spread is given. A reaction's rate is how fast an unreacted site is converted for good, if that were its only reaction. A product can fall back until its by-product leaves, or until a further step uses it up, which is assumed to take a second. Only the time that a site spends unreacted is counted, so a rate can exceed that step's. The rate includes the wait for a molecule, so it can't exceed the collisions, and methods that all reach that limit may still differ on the barrier. Tunnelling, other conformers and a weakly bound molecule's free gliding are left out, so the spread isn't the whole error. These are single steps on an ideal face, and not rates of growth.", "celsius": [150, 250, 350, 450], "gas_pressure_Pa": 10, "log10_collisions_with_a_site_per_second": [4.2, 4.1, 4.1, 4.1], "the_whole_molecule": {"vibrations": "calculated", "entropy_of_adsorption_J_per_mol_K_at_250_C_and_1_bar": -190, "desorption": {"log10_prefactor_per_second_at_250_C": 17.8, "arrhenius_activation_energy_eV_at_250_C": {"r²SCAN+rVV10": 1.04, "rev-vdW-DF2": 0.88, "optB88-vdW": 1.19, "HSE06-D3(BJ)": 1.17, "ωB97M-V": 1.11}, "log10_rate_constant_per_second": {"r²SCAN+rVV10": [5.4, 7.8, 9.4, 10.5], "rev-vdW-DF2": [7.3, 9.3, 10.7, 11.6], "optB88-vdW": [3.6, 6.4, 8.2, 9.5], "HSE06-D3(BJ)": [3.9, 6.6, 8.4, 9.6], "ωB97M-V": [4.5, 7.1, 8.8, 10.0], "spread": [3.7, 2.9, 2.5, 2.1]}}, "log10_share_of_sites_taken_if_it_did_not_react": {"r²SCAN+rVV10": [-1.3, -3.7, -5.3, -6.5], "rev-vdW-DF2": [-3.1, -5.2, -6.6, -7.5], "optB88-vdW": [-0.1, -2.2, -4.1, -5.4], "HSE06-D3(BJ)": [-0.2, -2.5, -4.3, -5.6], "ωB97M-V": [-0.5, -3.0, -4.7, -6.0], "spread": [3.0, 3.0, 2.5, 2.1]}}, "reactions": [{"equation": "O–H* + Ru(dmpd)₂ → O–Ru(dmpd)* + Hdmpd", "vibrations": "calculated", "over_its_transition_state_from_the_bound_molecule": {"log10_prefactor_per_second_at_250_C": 11.9, "arrhenius_activation_energy_eV_at_250_C": {"r²SCAN+rVV10": 1.26, "rev-vdW-DF2": 1.25, "optB88-vdW": 1.18, "HSE06-D3(BJ)": 1.44, "ωB97M-V": 1.32}, "log10_rate_constant_per_second": {"r²SCAN+rVV10": [-3.1, -0.2, 1.7, 3.1], "rev-vdW-DF2": [-2.9, -0.1, 1.9, 3.2], "optB88-vdW": [-2.1, 0.6, 2.4, 3.7], "HSE06-D3(BJ)": [-5.2, -1.9, 0.3, 1.9], "ωB97M-V": [-3.8, -0.8, 1.3, 2.7], "spread": [3.1, 2.5, 2.1, 1.8]}}, "log10_reverse_rate_constant_per_second": {"r²SCAN+rVV10": [6.9, 8.1, 8.8, 9.4], "rev-vdW-DF2": [7.3, 8.4, 9.1, 9.6], "optB88-vdW": [7.1, 8.2, 8.9, 9.5], "HSE06-D3(BJ)": [7.7, 8.7, 9.4, 9.9], "ωB97M-V": [7.2, 8.3, 9.1, 9.6], "spread": [0.8, 0.6, 0.6, 0.5]}, "desorption_of_its_by_product": {"log10_rate_constant_per_second": {"r²SCAN+rVV10": [12.0, "at once", "at once", "at once"], "rev-vdW-DF2": [12.8, "at once", "at once", "at once"], "optB88-vdW": [10.5, 12.4, "at once", "at once"], "HSE06-D3(BJ)": ["at once", "at once", "at once", "at once"], "ωB97M-V": [12.5, "at once", "at once", "at once"]}}, "log10_chance_that_a_colliding_molecule_reacts_before_it_leaves": {"r²SCAN+rVV10": [-8.5, -8.0, -7.7, -7.4], "rev-vdW-DF2": [-10.2, -9.4, -8.8, -8.4], "optB88-vdW": [-5.7, -5.8, -5.8, -5.8], "HSE06-D3(BJ)": [-9.1, -8.5, -8.1, -7.8], "ωB97M-V": [-8.3, -7.9, -7.5, -7.3], "spread": [4.5, 3.6, 3.0, 2.6]}, "log10_rate_per_site_per_second_if_it_were_the_only_reaction": {"r²SCAN+rVV10": [-4.4, -3.9, -3.6, -3.3], "rev-vdW-DF2": [-6.0, -5.2, -4.7, -4.3], "optB88-vdW": [-2.2, -1.7, -1.7, -1.7], "HSE06-D3(BJ)": [-5.4, -4.4, -4.0, -3.7], "ωB97M-V": [-4.3, -3.7, -3.4, -3.2], "spread": [3.8, 3.5, 3.0, 2.6]}}, {"equation": "Ru(dmpd)₂ → Ru(dmpd)* + dmpd*", "note": "An approximate top stands in for its transition state, so its rate is rough. By r²SCAN+rVV10 at 150 °C its product mostly falls back, so its rate rests on the assumed further step, and would be higher if that is quicker.", "vibrations": "calculated and estimated", "over_its_transition_state_from_the_bound_molecule": {"log10_prefactor_per_second_at_250_C": 13.2, "log10_rate_constant_per_second": {"r²SCAN+rVV10": [-20.2, -13.8, -9.5, -6.3], "rev-vdW-DF2": [-21.3, -14.7, -10.2, -7.0], "optB88-vdW": [-21.1, -14.6, -10.1, -6.9], "HSE06-D3(BJ)": [-20.2, -13.8, -9.5, -6.3], "ωB97M-V": [-20.2, -13.8, -9.5, -6.3], "spread": [1.1, 0.9, 0.7, 0.7]}}, "log10_rate_per_site_per_second_if_it_were_the_only_reaction": {"r²SCAN+rVV10": [-28.6, -26.0, -24.3, -23.0], "rev-vdW-DF2": [-32.0, -28.7, -26.5, -25.0], "optB88-vdW": [-28.5, -25.4, -23.7, -22.5], "HSE06-D3(BJ)": [-27.5, -24.8, -23.2, -22.1], "ωB97M-V": [-27.8, -25.3, -23.6, -22.4], "spread": [4.5, 3.9, 3.3, 2.9]}}]}, "run_times": ["placing of the adsorbate's starts, by geometry alone: 18 s on 4 vCPUs (Intel Xeon).", "relaxations with a learned potential, and not DFT, 2 runs (259 atoms): 3 to 90 s each on one shared H100.", "anneals by molecular dynamics, and relaxations with a learned potential, and not DFT, 4 runs (240 to 259 atoms): 49 to 81 s each on one shared H100.", "search for poses with the learned potential PET-MAD-S 1.6.0 and D3 (259 atoms): 4,410 s on 16 vCPUs (AMD EPYC).", "r²SCAN+rVV10 relaxation, with the learned potential PET-MAD choosing the steps, 18 runs (222 to 259 atoms): 76 to 1,682 s each on 16 vCPUs (AMD EPYC, Intel Xeon).", "r²SCAN+rVV10 single point, with a search for lower electronic states, 27 runs (222 to 259 atoms): 118 to 1,520 s each on 16 vCPUs (AMD EPYC, Intel Xeon).", "r²SCAN+rVV10 relaxation of a molecule in the DFT code, with the learned potential PET-MAD choosing the steps (37 atoms): 74 s on 16 vCPUs (AMD EPYC).", "r²SCAN+rVV10 single point of a molecule in the DFT code, with a search for lower electronic states (37 atoms): 79 s on 16 vCPUs (AMD EPYC).", "search for the step's paths with the learned potential PET-MAD and D3(BJ), 2 runs (259 atoms): 10,088 to 27,772 s each on 32 vCPUs (Intel Xeon).", "first guesses at the step's saddles with the learned potential PET-MAD and D3(BJ), 2 runs (259 atoms): 1,517 to 1,595 s each on 16 vCPUs (AMD EPYC).", "searches for saddles and their ends with a learned potential, and not DFT, 6 runs (259 atoms): 35 to 1,238 s each on one shared H100.", "turning groups about their bonds, with no energies, 2 runs: 3 to 6 s each on 4 vCPUs (AMD EPYC, Intel Xeon).", "checks of the proposed structures with the learned potential PET-MAD and D3(BJ), 2 runs (259 atoms): 770 to 897 s each on 8 vCPUs (Intel Xeon).", "r²SCAN+rVV10 search for saddles and their ends in the DFT code, with the learned potential PET-MAD choosing the steps, 2 runs (259 atoms): 4,211 to 9,033 s each on 32 vCPUs (AMD EPYC, Intel Xeon).", "r²SCAN+rVV10 search for saddles and their ends in the DFT code, with the learned potential PET-MAD choosing the steps, 6 runs (259 atoms): 2,589 to 10,453 s each on 16 vCPUs (AMD EPYC, Intel Xeon).", "r²SCAN+rVV10 relaxation of a molecule in the DFT code, with the learned potential PET-MAD choosing the steps, 2 runs (19 atoms): 39 to 80 s each on 8 vCPUs (AMD EPYC, Intel Xeon).", "r²SCAN+rVV10 single point of a molecule in the DFT code, with a search for lower electronic states, 2 runs (19 atoms): 55 to 111 s each on 8 vCPUs (AMD EPYC, Intel Xeon).", "rev-vdW-DF2 single point of a molecule in the DFT code, with a search for lower electronic states (37 atoms): 30 s on 16 vCPUs (AMD EPYC).", "optB88-vdW single point of a molecule in the DFT code, with a search for lower electronic states (37 atoms): 22 s on 16 vCPUs (AMD EPYC).", "HSE06-D3(BJ) single point of a molecule in the DFT code, with a search for lower electronic states (37 atoms): 9 s on one H200.", "ωB97M-V single point of a molecule in the DFT code, with a search for lower electronic states (37 atoms): 17 s on one H200.", "rev-vdW-DF2 single point of a molecule in the DFT code, with a search for lower electronic states, 2 runs (19 atoms): 35 to 65 s each on 8 vCPUs (AMD EPYC, Intel Xeon).", "optB88-vdW single point of a molecule in the DFT code, with a search for lower electronic states, 2 runs (19 atoms): 35 to 60 s each on 8 vCPUs (AMD EPYC, Intel Xeon).", "HSE06-D3(BJ) single point of a molecule in the DFT code, with a search for lower electronic states (19 atoms): 93 s on 8 vCPUs (Intel Xeon).", "ωB97M-V single point of a molecule in the DFT code, with a search for lower electronic states (19 atoms): 307 s on 8 vCPUs (Intel Xeon).", "rev-vdW-DF2 single point, with a search for lower electronic states, 4 runs (222 to 259 atoms): 105 to 179 s each on 16 vCPUs (AMD EPYC, Intel Xeon).", "optB88-vdW single point, with a search for lower electronic states, 4 runs (222 to 259 atoms): 110 to 363 s each on 16 vCPUs (AMD EPYC, Intel Xeon).", "HSE06-D3(BJ) single point, with a search for lower electronic states (222 atoms): 18 s on one H200.", "ωB97M-V single point, with a search for lower electronic states (222 atoms): 64 s on one H200.", "rev-vdW-DF2 single points on 5 structures in the DFT code, with a search for lower electronic states, 2 runs (259 atoms): 1,594 to 1,684 s each on 16 vCPUs (Intel Xeon).", "optB88-vdW single points on 5 structures in the DFT code, with a search for lower electronic states, 2 runs (259 atoms): 558 to 1,641 s each on 16 vCPUs (AMD EPYC, Intel Xeon).", "HSE06-D3(BJ) single points on 5 structures in the DFT code, with a search for lower electronic states, 2 runs (259 atoms): 3,796 to 9,471 s each on 16 vCPUs (AMD EPYC, Intel Xeon).", "a run of the DFT code that needed more memory, 6 runs (240 to 259 atoms): 531 to 1,355 s each on 16 vCPUs (AMD EPYC, Intel Xeon).", "ωB97M-V single points on 5 structures in the DFT code, with a search for lower electronic states (259 atoms): 12,677 s on 32 vCPUs (AMD EPYC).", "HSE06-D3(BJ) single point, with a search for lower electronic states, 3 runs (259 atoms): 597 to 2,044 s each on 16 vCPUs (AMD EPYC, Intel Xeon).", "ωB97M-V single point, with a search for lower electronic states, 3 runs (259 atoms): 1,806 to 2,866 s each on 32 vCPUs (AMD EPYC).", "rev-vdW-DF2 single points on 3 structures in the DFT code, with a search for lower electronic states (259 atoms): 294 s on 16 vCPUs (AMD EPYC).", "optB88-vdW single points on 3 structures in the DFT code, with a search for lower electronic states (259 atoms): 897 s on 16 vCPUs (Intel Xeon).", "HSE06-D3(BJ) single points on 3 structures in the DFT code, with a search for lower electronic states (259 atoms): 2,261 s on 16 vCPUs (AMD EPYC).", "ωB97M-V single points on 3 structures in the DFT code, with a search for lower electronic states (259 atoms): 12,119 s on 32 vCPUs (Intel Xeon).", "HSE06-D3(BJ) single point of a molecule in the DFT code, with a search for lower electronic states (19 atoms): 28 s on 16 vCPUs (AMD EPYC).", "ωB97M-V single point of a molecule in the DFT code, with a search for lower electronic states (19 atoms): 328 s on 16 vCPUs (Intel Xeon).", "a run of the DFT code that needed more memory (240 atoms): 2,998 s on 32 vCPUs (Intel Xeon).", "ωB97M-V single points on 5 structures in the DFT code, with a search for lower electronic states (259 atoms): 9,560 s on 60 vCPUs (AMD EPYC).", "r²SCAN+rVV10 force constants by finite differences in the DFT code, 29 runs (37 to 259 atoms): 546 to 5,559 s each on 16 vCPUs (AMD EPYC, Intel Xeon).", "r²SCAN+rVV10 force constants by finite differences in the DFT code (19 atoms): 795 s on 8 vCPUs (Intel Xeon).", "r²SCAN+rVV10 force constants by finite differences in the DFT code (222 atoms): 1,279 s on 32 vCPUs (Intel Xeon)."]}